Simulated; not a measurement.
{"formula": "C20H20CoN2O8", "space_group": "P-1", "property": "phonon spectrum", "method": {"name": "harmonic phonons by finite displacements in r²SCAN+rVV10", "program": "The DFT code for the forces and phonopy 4.13 for the interpolation, with our own scripts for the force constants and sums", "known_error": "In our tests of r²SCAN on magnetic insulators, mostly with a U, the highest optical frequency at Γ, without any longitudinal shift, was typically 1% from the measured one and at worst 35% (17 crystals), and the entropy, which lacks the spins' part, up to 22% too low (4)."}, "notes": ["The force constants are from frozen waves at 8 distinct wavevectors, on a superlattice that is at least 11 Å across.", "The LO–TO splitting is from Born charges and ε∞ found by perturbation theory with PBEsol+U, on the crystal as relaxed in PBEsol+U, with a U of 3.32 eV on Co, so the longitudinal modes and the highest frequency are less sure than the rest.", "The optical frequencies at Γ are without the shift of the longitudinal modes.", "The sums over the modes are given whether or not the crystal survives to each temperature, and leave out anharmonicity, thermal expansion and the spins' part.", "An instability between the calculated wavevectors could be missed, as could a weak one to a uniform strain.", "The Debye temperature is that of a Debye spectrum with the same mean frequency, and can lie far from the usual one, which rests on the sound waves.", "The dispersion's lines are in the reciprocal axes of the conventional cell, and run from Γ up to the wave that doubles the primitive cell. A point with * is interpolated, which is least sure for the lowest branches, and can make a real mode imaginary. At ζ = 0 the longitudinal modes have their shift for that direction. Only the lowest and the highest modes are listed, and … stands for the rest.", "Wavevectors q are in the reciprocal axes of the conventional cell.", "The remaining notes are on the crystal's structure and ground state.", "Without a U, the gap in r²SCAN+rVV10 of a compound with moments on an open d shell can be several times too narrow.", "r²SCAN+rVV10 can choose the wrong magnetic order, or give one to a crystal that really has none."], "caution": "Some of these results are doubtful; see the notes after them.", "structure": {"cell": {"a": 5.604, "b": 7.963, "c": 10.545, "alpha": 105.79, "beta": 96.35, "gamma": 98.38}, "sites": [["N", "2i", 0.0036, 0.1942, 0.1842], ["H", "2i", 0.1299, 0.7733, 0.3893], ["H", "2i", 0.1309, 0.9891, 0.6071], ["H", "2i", 0.2375, 0.5589, 0.2482], ["H", "2i", 0.2563, 0.2398, 0.945], ["H", "2i", 0.3188, 0.7344, 0.8786], ["H", "2i", 0.3305, 0.5173, 0.6673], ["H", "2i", 0.3267, 0.1441, 0.2674], ["H", "2i", 0.3406, 0.3512, 0.4884], ["H", "2i", 0.3846, 0.5436, 0.1064], ["H", "2i", 0.4511, 0.111, 0.9289], ["Co", "1a", 0, 0, 0], ["C", "2i", 0.0019, 0.4372, 0.4343], ["C", "2i", 0.1274, 0.7184, 0.1249], ["C", "2i", 0.1752, 0.7115, 0.795], ["C", "2i", 0.1818, 0.5903, 0.6739], ["C", "2i", 0.184, 0.2218, 0.2866], ["C", "2i", 0.1898, 0.3397, 0.4111], ["C", "2i", 0.2935, 0.8706, 0.4371], ["C", "2i", 0.2925, 0.9925, 0.5595], ["C", "2i", 0.3204, 0.6351, 0.1873], ["C", "2i", 0.5035, 0.8773, 0.3773], ["O", "2i", 0.0886, 0.36, 0.8964], ["O", "2i", 0.2055, 0.8607, 0.0975], ["O", "2i", 0.3257, 0.1493, 0.9815], ["O", "2i", 0.4698, 0.2399, 0.7394]], "relaxed_in": "r²SCAN+rVV10", "starting_structure": "a measured one from the Crystallography Open Database"}, "values": {"has_imaginary_modes": null, "highest_frequency_cm-1": 3570, "optical_frequencies_at_gamma_cm-1": [42, 74, 86, 90, 91, 98, 113, 123, 130, 135, 138, 141, 150, 158, 166, 167, 181, 183, 200, 203, 211, 223, 232, 239, 265, 270, 280, 287, 292, 325, 341, 355, 367, 376, 382, 397, 410, 415, 433, 435, 448, 467, 498, 526, 563, 573, 588, 592, 593, 620, 621, 641, 656, 672, 687, 718, 722, 734, 739, 747, 749, 756, 762, 786, 816, 837, 840, 845, 854, 865, 890, 914, 916, 938, 971, 985, 987, 1009, 1013, 1018, 1025, 1028, 1028, 1036, 1050, 1054, 1063, 1068, 1070, 1078, 1100, 1120, 1130, 1154, 1182, 1221, 1238, 1241, 1260, 1264, 1288, 1295, 1306, 1308, 1325, 1338, 1342, 1357, 1362, 1368, 1405, 1407, 1441, 1449, 1450, 1470, 1471, 1514, 1524, 1546, 1558, 1592, 1592, 1594, 1613, 1631, 1638, 1646, 1649, 1663, 2883, 2899, 3049, 3049, 3101, 3102, 3174, 3177, 3179, 3180, 3184, 3186, 3191, 3192, 3198, 3199, 3209, 3210, 3553, 3557], "highest_longitudinal_frequency_at_gamma_cm-1": 3567, "frequencies_at_zone_boundary_cm-1": {"q = (0, 1/2, 1/2)": [24, 32, 46, 53, 56, 82, 91, 94, 96, 112, 119, 122, 134, 139, 154, 154, 157, 161, 164, 179, 181, 204, 204, 211, 221, 229, 240, 266, 277, 282, 284, 297, 323, 346, 354, 363, 381, 382, 399, 408, 413, 433, 437, 449, 469, 496, 526, 564, 573, 588, 592, 593, 621, 622, 642, 656, 672, 687, 719, 722, 739, 746, 747, 750, 753, 762, 786, 819, 841, 841, 845, 855, 865, 890, 914, 916, 938, 971, 985, 987, 1008, 1013, 1018, 1025, 1029, 1029, 1036, 1048, 1053, 1063, 1068, 1070, 1078, 1100, 1120, 1130, 1154, 1182, 1222, 1235, 1245, 1260, 1264, 1290, 1295, 1305, 1309, 1325, 1339, 1342, 1357, 1362, 1368, 1407, 1415, 1443, 1447, 1449, 1470, 1471, 1514, 1524, 1546, 1559, 1590, 1596, 1600, 1613, 1631, 1637, 1648, 1653, 1660, 2896, 2904, 3049, 3049, 3101, 3102, 3174, 3177, 3179, 3180, 3184, 3186, 3191, 3192, 3198, 3199, 3209, 3210, 3553, 3557], "q = (0, 0, 1/2)": [31, 34, 52, 59, 75, 76, 93, 102, 105, 115, 118, 138, 138, 141, 145, 151, 155, 158, 164, 175, 185, 196, 200, 207, 222, 223, 240, 246, 271, 283, 289, 304, 323, 346, 358, 363, 383, 384, 397, 408, 414, 434, 439, 448, 462, 498, 526, 563, 573, 589, 590, 593, 621, 624, 641, 656, 671, 688, 719, 722, 732, 744, 748, 749, 752, 764, 787, 815, 838, 840, 845, 855, 865, 890, 914, 917, 938, 971, 985, 987, 1010, 1012, 1018, 1025, 1027, 1031, 1036, 1049, 1054, 1063, 1067, 1075, 1078, 1100, 1121, 1130, 1153, 1182, 1223, 1240, 1241, 1261, 1269, 1288, 1295, 1306, 1309, 1325, 1334, 1346, 1356, 1362, 1368, 1407, 1408, 1441, 1448, 1450, 1469, 1472, 1514, 1529, 1546, 1559, 1585, 1595, 1599, 1612, 1629, 1639, 1643, 1653, 1663, 2888, 2898, 3049, 3049, 3101, 3102, 3174, 3177, 3179, 3180, 3184, 3186, 3191, 3192, 3199, 3199, 3209, 3210, 3553, 3558], "q = (1/2, 1/2, 0)": [37, 57, 59, 73, 75, 83, 89, 94, 103, 108, 114, 123, 131, 139, 145, 150, 154, 163, 163, 172, 177, 189, 189, 214, 220, 228, 244, 244, 280, 291, 293, 303, 318, 346, 354, 370, 381, 382, 393, 405, 414, 434, 435, 447, 467, 502, 538, 563, 579, 591, 591, 596, 615, 638, 640, 658, 674, 686, 720, 723, 728, 736, 750, 751, 756, 765, 785, 820, 830, 844, 850, 855, 868, 873, 916, 918, 950, 960, 987, 995, 1005, 1007, 1019, 1024, 1031, 1031, 1036, 1050, 1053, 1062, 1066, 1073, 1078, 1101, 1122, 1132, 1153, 1184, 1217, 1236, 1240, 1261, 1263, 1283, 1295, 1305, 1309, 1323, 1339, 1344, 1356, 1362, 1369, 1406, 1409, 1441, 1445, 1449, 1468, 1471, 1514, 1526, 1547, 1559, 1593, 1608, 1611, 1614, 1629, 1636, 1644, 1644, 1665, 2884, 2915, 3049, 3050, 3101, 3102, 3174, 3178, 3179, 3180, 3184, 3186, 3190, 3192, 3198, 3200, 3209, 3210, 3558, 3566], "q = (0, 1/2, 0)": [38, 52, 53, 68, 73, 90, 91, 103, 107, 108, 117, 124, 133, 137, 141, 150, 158, 161, 167, 172, 187, 196, 197, 206, 219, 229, 244, 249, 266, 283, 290, 303, 326, 343, 357, 366, 383, 384, 398, 408, 414, 434, 438, 449, 463, 499, 526, 560, 575, 589, 591, 592, 621, 623, 640, 656, 670, 689, 719, 722, 740, 743, 744, 751, 754, 762, 787, 818, 840, 841, 845, 855, 865, 889, 915, 916, 939, 971, 985, 987, 1010, 1012, 1018, 1025, 1028, 1032, 1036, 1049, 1051, 1063, 1067, 1073, 1078, 1100, 1120, 1130, 1153, 1182, 1221, 1234, 1249, 1260, 1268, 1287, 1295, 1306, 1308, 1325, 1334, 1346, 1356, 1362, 1368, 1407, 1410, 1442, 1447, 1451, 1468, 1472, 1514, 1525, 1546, 1558, 1589, 1592, 1604, 1612, 1629, 1638, 1646, 1652, 1662, 2894, 2898, 3049, 3049, 3101, 3102, 3174, 3177, 3179, 3180, 3184, 3186, 3191, 3192, 3198, 3200, 3209, 3210, 3553, 3557], "q = (1/2, 1/2, 1/2)": [41, 56, 57, 70, 74, 79, 85, 92, 95, 104, 115, 120, 121, 126, 135, 144, 156, 158, 172, 179, 191, 199, 201, 211, 222, 235, 240, 269, 271, 281, 289, 302, 314, 340, 356, 374, 379, 383, 391, 403, 412, 433, 436, 448, 473, 502, 538, 565, 576, 588, 593, 595, 616, 633, 647, 659, 670, 691, 720, 723, 727, 743, 744, 752, 752, 767, 786, 821, 832, 843, 850, 855, 867, 873, 917, 917, 950, 960, 986, 996, 1006, 1006, 1020, 1025, 1026, 1033, 1037, 1052, 1053, 1063, 1066, 1072, 1078, 1101, 1121, 1132, 1154, 1184, 1217, 1234, 1239, 1261, 1267, 1281, 1296, 1305, 1308, 1323, 1336, 1347, 1356, 1362, 1369, 1407, 1409, 1440, 1445, 1449, 1469, 1470, 1514, 1526, 1547, 1559, 1593, 1607, 1613, 1614, 1630, 1637, 1641, 1650, 1663, 2885, 2912, 3049, 3050, 3101, 3102, 3174, 3178, 3179, 3179, 3184, 3186, 3190, 3192, 3198, 3200, 3209, 3210, 3558, 3567], "q = (1/2, 0, 0)": [41, 50, 60, 62, 75, 82, 90, 92, 96, 104, 106, 112, 120, 125, 138, 148, 156, 169, 179, 180, 190, 196, 201, 211, 221, 230, 239, 264, 280, 285, 291, 296, 317, 347, 348, 368, 381, 382, 393, 404, 412, 433, 437, 449, 473, 503, 538, 561, 579, 591, 592, 596, 624, 630, 645, 658, 670, 691, 723, 723, 729, 734, 747, 752, 753, 767, 786, 818, 831, 844, 851, 854, 867, 872, 914, 920, 950, 960, 986, 996, 1006, 1007, 1020, 1024, 1027, 1030, 1036, 1048, 1058, 1061, 1069, 1074, 1078, 1101, 1121, 1132, 1154, 1184, 1217, 1233, 1241, 1262, 1268, 1281, 1296, 1305, 1308, 1323, 1337, 1346, 1356, 1362, 1369, 1405, 1406, 1442, 1445, 1449, 1470, 1470, 1514, 1526, 1547, 1558, 1594, 1604, 1610, 1618, 1631, 1637, 1644, 1653, 1656, 2894, 2900, 3049, 3049, 3101, 3102, 3174, 3178, 3179, 3179, 3184, 3186, 3190, 3192, 3198, 3200, 3209, 3210, 3557, 3570], "q = (1/2, 0, 1/2)": [49, 50, 58, 68, 77, 78, 87, 92, 97, 108, 123, 129, 135, 138, 143, 149, 153, 153, 167, 175, 182, 183, 187, 221, 223, 225, 244, 250, 274, 290, 293, 303, 316, 344, 355, 373, 381, 383, 393, 404, 411, 434, 436, 448, 467, 500, 538, 566, 580, 589, 594, 595, 618, 634, 640, 660, 674, 687, 718, 723, 728, 742, 744, 751, 752, 770, 786, 818, 829, 844, 851, 854, 868, 872, 915, 919, 950, 960, 987, 995, 1005, 1008, 1019, 1024, 1029, 1030, 1036, 1047, 1057, 1062, 1067, 1074, 1078, 1101, 1122, 1132, 1153, 1184, 1217, 1233, 1243, 1261, 1264, 1284, 1295, 1305, 1309, 1323, 1339, 1344, 1356, 1361, 1369, 1406, 1407, 1441, 1445, 1450, 1468, 1472, 1515, 1526, 1547, 1559, 1591, 1604, 1611, 1619, 1629, 1635, 1643, 1653, 1657, 2895, 2899, 3049, 3050, 3101, 3102, 3174, 3178, 3179, 3180, 3184, 3186, 3190, 3192, 3198, 3200, 3209, 3210, 3557, 3569]}, "dispersion_cm-1": {"(ζ, 0, 0)": {"ζ = 0": [0, 0, 0, 42, 74, 87, 90, 92, 99, 113, 123, 130, 135, 139, 141, 150, 158, "…", 3200, 3209, 3210, 3553, 3565], "ζ = 1/4*": [30, 37, 47, 59, 66, 78, 89, 95, 96, 113, 114, 119, 128, 130, 143, "…", 3200, 3209, 3210, 3555, 3567], "ζ = 1/2": [41, 50, 60, 63, 75, 82, 90, 92, 96, 104, 106, 112, 120, 125, 138, "…", 3200, 3209, 3210, 3557, 3570]}, "(0, ζ, 0)": {"ζ = 0": [0, 0, 0, 43, 74, 86, 90, 91, 98, 114, 123, 130, 135, 138, 141, 150, 158, "…", 3200, 3209, 3210, 3553, 3557], "ζ = 1/4*": [22, 32, 47, 66, 73, 83, 91, 97, 101, 107, 117, 121, 128, 138, 149, "…", 3200, 3209, 3210, 3553, 3557], "ζ = 1/2": [38, 52, 53, 68, 73, 90, 91, 103, 107, 108, 117, 124, 133, 137, 141, "…", 3200, 3209, 3210, 3553, 3557]}, "(0, 0, ζ)": {"ζ = 0": [0, 0, 0, 43, 74, 86, 90, 91, 98, 114, 123, 130, 135, 139, 141, 150, 158, "…", 3200, 3209, 3210, 3553, 3558], "ζ = 1/4*": [18, 21, 47, 69, 70, 77, 83, 97, 104, 107, 117, 127, 134, 142, 149, "…", 3200, 3209, 3210, 3553, 3558], "ζ = 1/2": [31, 34, 52, 59, 75, 76, 93, 102, 105, 115, 118, 138, 138, 141, 145, "…", 3199, 3209, 3210, 3553, 3558]}}, "density_of_states": {"bin_width_cm-1": 200, "percent_of_modes": [15, 11, 8, 10, 8, 12, 10, 8, 5, 0, 0, 0, 0, 0, 1, 9, 1, 1]}, "mean_frequency_cm-1": 1108, "mean_frequency_by_element_cm-1": {"N": 726, "H": 1674, "Co": 203, "C": 872, "O": 496}, "debye_temperature_of_the_mean_frequency_K": 2126, "widest_gap_cm-1": 1217, "branch_groups": [{"branches": 32, "range_cm-1": [0, 304], "kinetic_energy_percent": {"C": 41, "O": 36}}, {"branches": 1, "range_cm-1": [314, 326], "kinetic_energy_percent": {"O": 77, "C": 12, "H": 11}}, {"branches": 5, "range_cm-1": [340, 384], "kinetic_energy_percent": {"C": 43, "O": 32, "H": 14}}, {"branches": 3, "range_cm-1": [391, 415], "kinetic_energy_percent": {"C": 52, "O": 32, "H": 14}}, {"branches": 2, "range_cm-1": [433, 439], "kinetic_energy_percent": {"C": 62, "O": 18, "H": 17}}, {"branches": 1, "range_cm-1": [447, 449], "kinetic_energy_percent": {"C": 64, "H": 20, "O": 15}}, {"branches": 1, "range_cm-1": [462, 473], "kinetic_energy_percent": {"C": 54, "N": 28, "H": 17}}, {"branches": 1, "range_cm-1": [496, 503], "kinetic_energy_percent": {"O": 53, "C": 25, "H": 21}}, {"branches": 1, "range_cm-1": [526, 538], "kinetic_energy_percent": {"C": 56, "H": 32, "O": 12}}, {"branches": 1, "range_cm-1": [560, 566], "kinetic_energy_percent": {"C": 46, "O": 31, "H": 22}}, {"branches": 1, "range_cm-1": [573, 580], "kinetic_energy_percent": {"C": 51, "H": 33, "N": 15}}, {"branches": 3, "range_cm-1": [588, 598], "kinetic_energy_percent": {"C": 41, "O": 40, "H": 19}}, {"branches": 3, "range_cm-1": [615, 647], "kinetic_energy_percent": {"H": 56, "C": 28}}, {"branches": 1, "range_cm-1": [656, 660], "kinetic_energy_percent": {"C": 74, "O": 16, "H": 10}}, {"branches": 1, "range_cm-1": [670, 674], "kinetic_energy_percent": {"C": 85, "H": 11}}, {"branches": 1, "range_cm-1": [686, 691], "kinetic_energy_percent": {"C": 86, "H": 11}}, {"branches": 8, "range_cm-1": [718, 770], "kinetic_energy_percent": {"C": 40, "H": 35, "O": 19}}, {"branches": 1, "range_cm-1": [785, 787], "kinetic_energy_percent": {"C": 72, "N": 17, "H": 11}}, {"branches": 5, "range_cm-1": [815, 855], "kinetic_energy_percent": {"H": 60, "C": 36}}, {"branches": 2, "range_cm-1": [865, 890], "kinetic_energy_percent": {"H": 60, "C": 39}}, {"branches": 2, "range_cm-1": [914, 920], "kinetic_energy_percent": {"C": 43, "O": 41, "H": 17}}, {"branches": 1, "range_cm-1": [938, 950], "kinetic_energy_percent": {"H": 77, "C": 23}}, {"branches": 1, "range_cm-1": [960, 971], "kinetic_energy_percent": {"H": 76, "C": 24}}, {"branches": 2, "range_cm-1": [985, 996], "kinetic_energy_percent": {"H": 74, "C": 25}}, {"branches": 7, "range_cm-1": [1005, 1037], "kinetic_energy_percent": {"C": 49, "H": 39}}, {"branches": 6, "range_cm-1": [1047, 1080], "kinetic_energy_percent": {"H": 42, "C": 40, "O": 15}}, {"branches": 1, "range_cm-1": [1100, 1101], "kinetic_energy_percent": {"C": 51, "H": 39}}, {"branches": 1, "range_cm-1": [1119, 1122], "kinetic_energy_percent": {"H": 68, "C": 25}}, {"branches": 1, "range_cm-1": [1130, 1132], "kinetic_energy_percent": {"H": 78, "C": 22}}, {"branches": 1, "range_cm-1": [1153, 1154], "kinetic_energy_percent": {"H": 50, "C": 40}}, {"branches": 1, "range_cm-1": [1182, 1184], "kinetic_energy_percent": {"H": 87, "C": 11}}, {"branches": 1, "range_cm-1": [1217, 1226], "kinetic_energy_percent": {"C": 47, "H": 42, "O": 10}}, {"branches": 2, "range_cm-1": [1233, 1249], "kinetic_energy_percent": {"H": 66, "C": 30}}, {"branches": 2, "range_cm-1": [1260, 1270], "kinetic_energy_percent": {"H": 76, "C": 18}}, {"branches": 2, "range_cm-1": [1281, 1296], "kinetic_energy_percent": {"C": 47, "H": 38}}, {"branches": 2, "range_cm-1": [1305, 1309], "kinetic_energy_percent": {"C": 71, "N": 15, "H": 13}}, {"branches": 1, "range_cm-1": [1323, 1325], "kinetic_energy_percent": {"H": 74, "C": 24}}, {"branches": 2, "range_cm-1": [1334, 1347], "kinetic_energy_percent": {"H": 63, "C": 27}}, {"branches": 3, "range_cm-1": [1356, 1369], "kinetic_energy_percent": {"C": 47, "H": 44}}, {"branches": 2, "range_cm-1": [1405, 1415], "kinetic_energy_percent": {"C": 62, "O": 31}}, {"branches": 3, "range_cm-1": [1440, 1451], "kinetic_energy_percent": {"C": 56, "H": 38}}, {"branches": 2, "range_cm-1": [1468, 1472], "kinetic_energy_percent": {"H": 86, "C": 11}}, {"branches": 1, "range_cm-1": [1514, 1515], "kinetic_energy_percent": {"C": 49, "H": 46}}, {"branches": 1, "range_cm-1": [1524, 1531], "kinetic_energy_percent": {"C": 62, "H": 36}}, {"branches": 1, "range_cm-1": [1546, 1547], "kinetic_energy_percent": {"C": 55, "H": 40}}, {"branches": 1, "range_cm-1": [1558, 1559], "kinetic_energy_percent": {"C": 70, "N": 16, "H": 14}}, {"branches": 4, "range_cm-1": [1585, 1619], "kinetic_energy_percent": {"C": 69, "H": 17, "O": 11}}, {"branches": 5, "range_cm-1": [1629, 1665], "kinetic_energy_percent": {"C": 59, "H": 35}}, {"branches": 2, "range_cm-1": [2882, 2922], "kinetic_energy_percent": {"H": 93}}, {"branches": 2, "range_cm-1": [3049, 3050], "kinetic_energy_percent": {"H": 95}}, {"branches": 2, "range_cm-1": [3101, 3102], "kinetic_energy_percent": {"H": 90}}, {"branches": 10, "range_cm-1": [3174, 3200], "kinetic_energy_percent": {"H": 92}}, {"branches": 2, "range_cm-1": [3209, 3210], "kinetic_energy_percent": {"H": 92}}, {"branches": 2, "range_cm-1": [3553, 3570], "kinetic_energy_percent": {"H": 94}}], "zero_point_energy_meV_per_atom": 206.1, "vibrational_free_energy_meV_per_atom": {"50 K": 206, "100 K": 205, "200 K": 200, "298 K": 192, "600 K": 148, "1000 K": 53}, "vibrational_entropy_J_per_K_mol_atoms": {"50 K": 1.0, "100 K": 2.8, "200 K": 6.3, "298 K": 9.5, "600 K": 18.3, "1000 K": 27.3}, "isochoric_heat_capacity_J_per_K_mol_atoms": {"50 K": 1.7, "100 K": 3.7, "200 K": 6.7, "298 K": 9.4, "600 K": 15.6, "1000 K": 19.6}, "isochoric_specific_heat_at_298_K_J_per_g_K": 1.01, "mean_on_site_force_constant_N_per_m": {"N": 629, "H": 232, "Co": 184, "C": 803, "O": 460}, "rms_displacement_along_one_axis_at_298_K_Å": null, "rms_displacement_along_one_axis_at_0_K_Å": null, "rms_displacement_by_axis_at_298_K_Å": null}, "ground_state": {"method": "r²SCAN+rVV10", "program": "dft", "energy_above_hull_meV_per_atom": 193, "magnetic_order": "antiferromagnetic"}, "notes_on_the_results": {"notes": ["The zone's boundary is listed only where a wave doubles the cell. The softest mode there has 44% of its kinetic energy on C, 21% on Co and 21% on O.", "A mode at Γ or on the zone's boundary is too soft, beside the calculation's noise, to be sure of its frequency or that it's real, so the displacements are unsettled and may be far off, and the sums at 50 to 200 K are less sure than the rest.", "The forces are those of its calculated antiferromagnetic order at 0 K.", "The remaining notes are on the crystal's structure and ground state.", "Its volume ends 6% smaller than in the measured structure from which it began. The calculation leaves out thermal and zero-point expansion."]}, "run_times": {"this_property": ["r²SCAN+rVV10 single point, 703 runs (spin-polarised): from 53 s (102 atoms, 48 k-points) to 13 min (204 atoms, 24 k-points) on 16 vCPUs, summing to 35 h.", "PBEsol+U single point, 2 runs (102 atoms, 12 k-points, spin-polarised): 14 to 18 s each on 16 vCPUs (AMD EPYC).", "PBEsol+U search for the lowest filling of the orbitals (102 atoms, 4 k-points, spin-polarised, light settings): 7.0 min on 16 vCPUs (AMD EPYC).", "PBEsol+U relaxation, 3 runs (102 atoms, spin-polarised): from 19 s (12 k-points, 2 steps) to 90 s (12 k-points, 16 steps) on 16 vCPUs (AMD EPYC), summing to 2.6 min.", "PBEsol+U single point with band energies, 3 runs (102 atoms, 48 k-points, spin-polarised): from 58 s (bands at 30 k-points) to 1.7 min (bands at 96 k-points) on 16 vCPUs (AMD EPYC), summing to 3.9 min.", "PBEsol+U DFPT permittivity and Born charges with their ground state (102 atoms, 18 k-points, further k-points of its own for the field's response, spin-polarised): 5.4 min on 16 vCPUs (AMD EPYC).", "phonopy, phonon spectrum and thermal properties from given force constants (51 atoms): 69 s on 4 vCPUs (Intel Xeon).", "phonopy, phonon density of states from given force constants (51 atoms): 14 s on 4 vCPUs (Intel Xeon).", "phonopy, phonon dispersion from given force constants (51 atoms): 3 s on 4 vCPUs (Intel Xeon).", "Together these used 559 vCPU-hours."]}}